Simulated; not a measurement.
{"formula": "CsNaTcBr6", "space_group": "P-31c", "property": "refractive index and optical absorption", "method": {"name": "r²SCAN+rVV10 by independent particles, moved to HSE06's gap, without excitons, local fields, phonons or spin–orbit coupling", "program": "dft", "known_error": "We have no test on magnets, and in our tests on 54 other crystals with direct gaps over 1.2 eV, it missed the refractive index measured below the gap by 3% on average."}, "notes": ["In a magnet one shift for all transitions is crude, and those within an ion's own shell, which colour many such crystals, are missing.", "The onsets share the error of HSE06's gap. In our one test on a magnet of a 4d or 5d metal HSE06's gap was about 2 eV wider than the measured one, and in 44 magnetic insulators of 3d metals it missed by 0.7 eV on average.", "The remaining notes are on the crystal's structure and ground state.", "Without a U, the gap in r²SCAN+rVV10 of a compound with moments on an open d shell can be several times too narrow.", "r²SCAN+rVV10 can choose the wrong magnetic order, or give one to a crystal that really has none."], "caution": "Some of these results are doubtful; see the notes after them.", "values": {"refractive_index_at_long_wavelengths": 1.86, "electronic_permittivity": 3.46, "refractive_index_at_589_nm": 1.96, "refractive_index_at_589_nm_by_polarisation": {"across c": 1.97, "along c": 1.95}, "birefringence_at_long_wavelengths": 0.006, "birefringence_at_589_nm": 0.02, "abbe_number": 9.6, "onset_of_direct_absorption_at_1_per_μm_eV": 3.07, "onset_above_band_gap_eV": 0.07, "onset_of_direct_absorption_at_10_per_μm_eV": 3.18, "direct_absorption_at_589_nm_per_μm": 0, "efficiency_of_an_ideal_solar_cell_0.5_μm_thick_by_direct_absorption_percent": 3.9}, "structure": {"cell": {"a": 7.093, "c": 15.638}, "sites": [["Cs", "2b", 0, 0, 0], ["Na", "2c", "1/3", "2/3", 0.25], ["Tc", "2d", "2/3", "1/3", 0.25], ["Br", "12i", 0.0398, 0.3832, 0.6558]], "relaxed_in": "r²SCAN+rVV10", "starting_structure": "a calculated one from the Alexandria database"}, "ground_state": {"method": "r²SCAN+rVV10", "program": "dft", "energy_above_hull_meV_per_atom": 77, "magnetic_order": "antiferromagnetic"}, "notes_on_the_results": {"notes": ["Every transition is moved up by 0.96 eV, which makes the least direct gap 3.00 eV, as in HSE06. That is also its band gap.", "The transition across r²SCAN+rVV10's least direct gap is forbidden or nearly so: its Kane energy 2|p|²/m is under 0.01 eV. The first transition at that point whose mean Kane energy is 1 eV or more lies 0.92 eV higher.", "Some polarisation reaches 1 per μm at 3.05 eV, and at 3.13 eV all of them do, a spread of 0.08 eV. By axis, it is first reached at 3.06 eV across c and 3.13 eV along c.", "Up to 10 eV, the mean ε₂, smoothed by 0.1 eV, has 6 peaks, of which the lowest in energy and the most prominent are 4.6 at 3.9 eV, 2.9 at 4.6 eV, 4.4 at 6.0 eV and 3.9 at 6.7 eV.", "Sunlight (AM1.5G) offers 1.9 mA/cm² above the band gap of 3.00 eV, of which a film 500 nm thick on a mirror, with no reflection at its front, absorbs 1.6. With only the radiative loss of a perfect absorber with that gap, a film's efficiency would be 3.9%.", "The order of its spins splits polarisations that the given structure makes alike, so the spread of the onsets is unsure, and the birefringence may owe something to that order."]}, "run_times": {"this_property": ["HSE06 single point with band energies (36 atoms, 4 k-points, bands at 6 k-points, spin-polarised): 3.1 min on 32 vCPUs (Intel Xeon).", "r²SCAN+rVV10 single point with independent-particle optics (36 atoms, 54 k-points, 398 bands, k·p interpolation between the k-points, spin-polarised): 6.8 min on 16 vCPUs (Intel Xeon).", "r²SCAN+rVV10 single point with independent-particle optics (36 atoms, 54 k-points, 1 k-point for the optics, 95 empty bands, spin-polarised): 2.7 min on 16 vCPUs (Intel Xeon).", "Together these used 4.2 vCPU-hours."]}}